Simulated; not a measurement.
{"step": "Ru(acac)2(CO)* → Ru(acac)2* + CO*", "abbreviations": {"acac": "acetylacetonate, C5H7O2"}, "face": "Ru(10-15)", "about": "Part of a network of reactions for the thermal atomic layer deposition of Ru on itself. The slab was cut from the crystal at rev-vdW-DF2's lattice (a = 2.711, c = 4.276 Å), and is 7.2 Å thick, with its lowest 50% of atoms held. It has narrow (0001) terraces, between steps of both close-packed sorts. In rev-vdW-DF2's tests of this slab with Cl, CO and an adatom, a finer k-mesh than the energies' moved an energy of adsorption by up to 0.01 eV (0.6%), a wider cell (where the site was the same) by 0.01 eV (0.6%), and more held layers by 0.13 eV (7.0%), where the percentages are of those energies' mean size.", "method": "Plane-wave PAW DFT in our DFT code. rev-vdW-DF2 made the structures and vibrations, from starts that learned potentials proposed, and r²SCAN+rVV10, optB88-vdW and RPBE are single points on those structures. optB88-vdW is close kin to rev-vdW-DF2, so their agreement shows little, and RPBE has no dispersion, so it binds large fragments too weakly. A star marks what is adsorbed. Each fragment is alone in its cell on a clean face, where a film that grows is crowded and rough. Energies are electronic, with no zero-point energy unless they say so. The slab is Ru100, with its lowest 50 atoms held, in a cell of 1.69 nm² by 25 Å, with a dipole correction. Its k-mesh is 2×2 shifted for structures and 2×2 shifted for energies, which are extrapolated from a Gaussian smearing of 0.2 eV. Each energy had a search for lower electronic states. rev-vdW-DF2's also tested for a magnet, and the other methods have spin only where it found one. Wavenumbers are with the slab held still, so by the reduced mass the stretch of a bond to one of its atoms is too low, by up to about half where that atom is much the lighter. Reactants and products are each at their lowest found, and apart, from runs that aren't among those timed here. Atoms count as bonded within 1.22 times the sum of their covalent radii plus 0.1 Å, and hollows of different stacking aren't told apart.", "search": "The learned potential PET-MAD began 18 scans and 40 guesses with the bonds half made, and refined the lowest, which it also tried at 24 other places. Another learned potential climbed from 32 copies of the lowest tops. DFT tried 1 of the lowest paths, and a lower one may exist. Moves between sites and conformers are taken to be faster than the step. One calculator jumped between all these structures, which is the likely cause of any warning on its trajectory's energy.", "known_errors": ["Against 15 barriers of small molecules on Ru, Rh, Ir and NiAl, derived from measurements (three are those of functionals that match molecular beams, one of them RPBE), the mean absolute error was 0.41 eV (46% of the mean size) in rev-vdW-DF2, 0.50 (55%) in r²SCAN+rVV10, 0.35 (39%) in optB88-vdW and 0.16 (18%) in RPBE. On average rev-vdW-DF2 put the 7 from the gas 0.56 eV (77%) too low, the 5 splittings on the surface 0.29 eV (31%) too low and the 3 recombinations 0.28 eV (22%) too high. In rev-vdW-DF2, 29 differences between them of over 0.2 eV (0.87 on average) were 58% off, and 86% had the right sign. So rev-vdW-DF2 missed our pass mark (0.2 eV and 25%, with differences under 50% off and 85% right in sign). RPBE met it. Trends between faces are barely tested. No measured case had a halogen, a precursor or a large ligand, or was on Mo or a silicide.", "In all 26 whole reactions that were checked against tabulated enthalpies (of metal halides, carbonyls and RuO₄), all four methods put the way from the gaseous precursor to the film too far uphill, by a mean 1.6 to 1.9 eV a molecule (47% to 57% of the mean size). Their spread doesn't show this error, and how it's shared among the steps is unknown.", "A random 162 steps were searched again on PET-MAD alone, about three times as hard and from another seed. In rev-vdW-DF2 its top was over 0.1 eV lower (about 14% of a typical barrier) in 24, and that much higher in 11. Only 10 of the lower ones were converged saddles that lead to the products, and those were at most 0.5 eV lower.", "As a test of the program alone, VASP made r²SCAN+rVV10 single points on the same structures for 1099 steps of smaller fragments without spin. Its barriers differed from our DFT code's by a mean 0.004 eV (0.6% of their mean size), and by at most 0.03."], "outcome": "The top is a saddle that was converged on DFT's forces, with a negative curvature along its mode. DFT relaxations from its two sides gave the structures before and after it. Those could stop at 0.05 eV/Å, so either may be a shelf and no true minimum.", "top_above_the_reactants_eV": {"rev-vdW-DF2": 0.01, "r²SCAN+rVV10": 0.01, "optB88-vdW": 0.01, "RPBE": 0.02, "range": "0.01 eV, of values near zero (0.00 eV without RPBE)"}, "reaction_energy_eV": {"rev-vdW-DF2": -0.66, "r²SCAN+rVV10": -0.79, "optB88-vdW": -0.49, "RPBE": -0.42, "range": "0.37 eV, 63% of their mean size (0.30 eV without RPBE)", "signs": "agree"}, "rates": {"about": "By transition-state theory, at kT/h over the highest in free energy of the top and the two sides, with no tunnelling, diffusion or count of equivalent paths. Where two fragments meet, a constant is per site, and is to be multiplied by both coverages. The adsorbate's atoms vibrate harmonically on a rigid slab, with imaginary modes and those under 50 cm⁻¹ raised to that, which understates the entropy of what is loosely bound.", "°C": [200, 300, 400], "forward": {"rev-vdW-DF2_zero_point_change_to_the_top_eV": -0.01, "rev-vdW-DF2_prefactor_over_the_top_at_300_°C_per_s": "3.8e+12", "log10_rate_constant_per_s": {"rev-vdW-DF2": [12.6, 12.6, 12.6], "r²SCAN+rVV10": [12.6, 12.6, 12.6], "optB88-vdW": [12.6, 12.6, 12.6], "RPBE": [12.5, 12.6, 12.6], "range": [0.1, 0.0, 0.0], "range_without_RPBE": [0.0, 0.0, 0.0]}}, "backward": {"rev-vdW-DF2_zero_point_change_to_the_top_eV": 0.01, "rev-vdW-DF2_prefactor_over_the_top_at_300_°C_per_s": "5.5e+13", "log10_rate_constant_per_s": {"rev-vdW-DF2": [6.4, 7.8, 8.7], "r²SCAN+rVV10": [5.0, 6.6, 7.7], "optB88-vdW": [8.2, 9.2, 9.9], "RPBE": [8.9, 9.8, 10.5], "range": [3.9, 3.2, 2.8], "range_without_RPBE": [3.2, 2.6, 2.2]}}}, "in_rev-vdW-DF2": {"apart": {"Ru(acac)2(CO)*": "Ru to 5 Ru; C to 2 Ru; O to 1 Ru (×3); C to 1 Ru (×4)", "Ru(acac)2*": "Ru to 5 Ru; C to 1 Ru (×4); O to 1 Ru (×3)", "CO*": "C to 3 Ru; O to 2 Ru"}, "along_the_path": {"before": {"eV_against_the_top_on_the_structures_mesh": -0.01, "parting_Ru1–C30_Å": 2.03, "bonded": "Ru to 5 Ru; C to 2 Ru; O to 1 Ru (×3); C to 1 Ru (×4)"}, "top": {"eV_against_the_top_on_the_structures_mesh": 0.0, "parting_Ru1–C30_Å": 2.18, "bonded": "Ru to 5 Ru; C to 2 Ru; O to 1 Ru (×3); C to 1 Ru (×4)"}, "after": {"eV_against_the_top_on_the_structures_mesh": -0.21, "parting_Ru1–C30_Å": 3.29, "bonded": "Ru to 5 Ru; C to 1 Ru (×5); O to 1 Ru (×3)"}}, "at_the_top": {"bonds_to_the_slab_Å": {"Ru1–Ru(s)": [2.54, 2.58, 2.63, 2.66, 2.69], "C6–Ru(s)": [2.37, 2.51], "O7–Ru(s)": [1.98], "C8–Ru(s)": [2.22], "O15–Ru(s)": [2.16], "C22–Ru(s)": [2.22], "C24–Ru(s)": [2.44], "O29–Ru(s)": [2.05], "C30–Ru(s)": [1.97]}, "own_bonds_Å": {"C2–C6": 1.51, "C6–O7": 1.34, "C6–C8": 1.45, "C8–C10": 1.42, "C10–C11": 1.5, "Ru1–O15": 2.16, "C10–O15": 1.31, "C16–C20": 1.51, "Ru1–O21": 2.16, "C20–O21": 1.26, "C20–C22": 1.46, "C22–C24": 1.44, "C24–C25": 1.5, "C24–O29": 1.31, "Ru1–C30": 2.18, "C30–O31": 1.18}, "bader_charge_e": -1.27, "bader_charges_e": {"Ru1": 0.51, "C2": 0.02, "C6": 0.53, "O7": -1.0, "C8": -0.12, "C10": 0.65, "C11": 0.0, "O15": -1.08, "C16": -0.01, "C20": 0.86, "O21": -1.12, "C22": -0.16, "C24": 0.64, "C25": 0.02, "O29": -1.05, "C30": 0.74, "O31": -1.09}, "work_function_eV": {"clean": 4.87, "with_it": 4.41}, "d_band_centre_of_the_bonded_atoms_when_clean_eV": -1.41, "largest_move_of_a_slab_atom_Å": 0.13, "wavenumbers_cm-1": "117i 48 58 69 73 82 85 90 97 113 117 125 130 142 145 177 181 191 196 201 204 212 225 249 269 284 304 337 367 373 374 380 396 409 461 464 504 537 580 583 608 619 795 795 846 870 890 897 961 966 982 986 989 995 998 1004 1119 1143 1191 1212 1249 1300 1318 1327 1340 1346 1348 1380 1396 1404 1406 1408 1410 1416 1421 1427 1451 1506 1805 2911 2916 2919 2924 2964 2982 2984 2994 3022 3031 3039 3042 3043 3067", "structure_Å": "Ru1 0.00 0.00 0.66; C2 -5.34 -3.33 2.52; H3 -5.49 -3.10 3.59; H4 -6.25 -3.04 1.98; H5 -5.17 -4.40 2.40; C6 -4.15 -2.53 2.03; O7 -4.34 -1.20 1.99; C8 -2.84 -3.11 2.23; H9 -2.79 -4.05 2.78; C10 -1.60 -2.46 2.00; C11 -0.32 -3.05 2.50; H12 -0.44 -4.09 2.82; H13 0.47 -2.99 1.73; H14 0.03 -2.44 3.35; O15 -1.55 -1.26 1.47; C16 -2.71 2.88 2.61; H17 -3.33 1.99 2.44; H18 -3.15 3.75 2.09; H19 -2.69 3.10 3.69; C20 -1.31 2.62 2.13; O21 -0.96 1.42 1.97; C22 -0.45 3.80 2.00; H23 -0.91 4.70 2.43; C24 0.99 3.76 2.05; C25 1.76 4.85 2.75; H26 2.00 4.50 3.77; H27 1.18 5.78 2.81; H28 2.71 5.04 2.22; O29 1.65 2.65 1.81; C30 1.84 -0.37 1.76; O31 1.90 -0.52 2.92; Ru(s) -0.69 1.07 -1.54; Ru(s) 0.63 -1.40 -1.48; Ru(s) -2.02 -1.22 -0.64; Ru(s) 1.29 2.09 -0.12; Ru(s) 2.53 -0.33 -0.09; Ru(s) -4.59 -1.07 0.03; Ru(s) -3.24 -3.52 0.09; Ru(s) 0.02 4.45 -0.08"}}, "notes": ["Whatever has over nine atoms other than H is in a wider cell than the rest. Each energy is taken against its own cell's clean slab."], "run_times": ["a search for a fragment's poses with the learned potential PET-MAD (131 atoms): 1,724 s on 16 vCPUs (AMD EPYC).", "a search for a step's saddles with the learned potential PET-MAD (131 atoms): 2,391 s on 16 vCPUs (AMD EPYC).", "rev-vdW-DF2 search for a saddle and its ends in our DFT code, with the learned potential PET-MAD choosing the steps (131 atoms): 2,119 s on 16 vCPUs (Intel Xeon).", "rev-vdW-DF2 relaxation of a slab in our DFT code (100 atoms): 60 s on 16 vCPUs (AMD EPYC).", "rev-vdW-DF2 single point on a slab in our DFT code, with a search for lower electronic states, 3 runs (100 to 131 atoms): 44 to 1,650 s each on 16 vCPUs (AMD EPYC, Intel Xeon).", "r²SCAN+rVV10 single point on a slab in our DFT code, with a search for lower electronic states, 2 runs (100 to 131 atoms): 226 to 487 s each on 16 vCPUs (AMD EPYC).", "optB88-vdW single point on a slab in our DFT code, with a search for lower electronic states, 2 runs (100 to 131 atoms): 54 to 100 s each on 16 vCPUs (AMD EPYC, Intel Xeon).", "RPBE single point on a slab in our DFT code, with a search for lower electronic states, 2 runs (100 to 131 atoms): 59 s each on 16 vCPUs (AMD EPYC, Intel Xeon).", "searches for saddles and their ends with a learned potential, and not DFT (131 atoms): 46 s on one shared H100.", "rev-vdW-DF2 force constants of an adsorbate by finite differences in our DFT code, 6 runs (131 atoms): 1,058 to 3,802 s each on 16 vCPUs (AMD EPYC, Intel Xeon)."]}